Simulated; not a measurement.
{"formula": "K2NaIrO4", "space_group": "I-4", "property": "orbital make-up of the electronic states", "method": {"name": "r²SCAN, with Löwdin's projections of the states", "program": "our DFT code", "known_error": "In our tests on 61 crystals, our DFT code and VASP agreed within 0.05 eV on a centre and 1 point on a share nine times in ten, but another choice of orbitals often changes a share by 10 to 60% of itself, and typically moves a centre by 0.1 eV, or by 0.3 for an early metal's d and 0.7 for a metal's p."}, "notes": ["Our DFT code projects the states on free atoms' orbitals, made orthogonal by Löwdin's method, and our own script averages over energy, so counts and shares are approximate.", "A shell's centre is the mean energy of the middle 80% of its filled states, over all its element's atoms, and its marks are the means around their 10% and 90% points. Its count includes its share of the bonds, so a formally empty shell has one too.", "What a shell has below the lowest energy that is counted, as in the 2s bands of N, O and F, is left out, so its count can be short.", "Energies are from the valence-band top, and states are counted down to −12 eV, or −17 for K 3p. A shell may have gaps between its marks, so its centre is a mean and needn't be a level. Weight in a distant band can pull a mark far out, and the centre too.", "The shares of the highest filled and the lowest empty state are means over any states that are degenerate with them. Those within 0.3 eV can differ, since a flatter band nearby can outweigh that state.", "The rest of the states lies in shells that aren't named, such as most elements' outer s, or in no orbital, as between the atoms. Most metals' empty p shells aren't projected on, so their neighbours' counts and shares take in part of that weight.", "These states are calculated without spin–orbit coupling, which would split Ir 5d, and could mix or swap the make-up of the band edges.", "The remaining notes are on the crystal's structure and ground state.", "The ground state's two gaps alone don't show whether spin–orbit coupling has inverted the bands.", "The magnetic orders were compared without spin–orbit coupling, which is strong on Ir, and can change which is lowest.", "r²SCAN can choose the wrong magnetic order, or give one to a crystal that really has none."], "caution": "The crystal's structure or ground state is in some doubt; see the notes after the results.", "values": {"filled_shells": {"K 3p": {"electrons_per_atom": 5.9, "centre_eV": -12.89, "lower_mark_eV": -13.2, "upper_mark_eV": -12.7}, "Ir 5d": {"electrons_per_atom": 6.4, "centre_eV": -4.33, "lower_mark_eV": -6.3, "upper_mark_eV": -0.5}, "O 2p": {"electrons_per_atom": 4.9, "centre_eV": -2.98, "lower_mark_eV": -5.9, "upper_mark_eV": -1.0}}, "shares_within_0.3_eV_of_the_valence_band_top_percent": {"O 2p": 56, "Ir 5d": 41, "the rest": 3}, "shares_within_0.3_eV_of_the_conduction_band_bottom_percent": {"O 2p": 49, "Ir 5d": 44, "the rest": 7}, "shares_of_the_highest_filled_state_percent": {"O 2p": 59, "Ir 5d": 39, "the rest": 2}, "shares_of_the_lowest_empty_state_percent": {"Ir 5d": 46, "O 2p": 42, "the rest": 12}, "other_spins_edge_below_the_valence_band_top_eV": 0.9, "other_spins_edge_above_the_conduction_band_bottom_eV": 0.46, "top_and_bottom_have_opposite_spins": false}, "structure": {"cell": {"a": 6.186, "c": 6.977}, "sites": [["K", "2a", 0, 0, 0], ["K", "2c", 0, 0.5, 0.25], ["Na", "2b", 0, 0, 0.5], ["Ir", "2d", 0, 0.5, 0.75], ["O", "8g", 0.1638, 0.252, 0.7213]], "relaxed_in": "r²SCAN", "starting_structure": "a calculated one from the Alexandria database"}, "ground_state": {"method": "r²SCAN", "program": "our DFT code", "energy_above_hull_meV_per_atom": 85, "magnetic_order": "ferromagnetic"}, "notes_on_the_results": {"notes": ["The highest energy at which K 3p holds most of the states is −12.66 eV, and the next band begins 5.95 eV above that.", "The remaining notes are on the crystal's structure and ground state.", "Without a U, the gap in r²SCAN of a compound with moments on an open d shell can be several times too narrow."]}, "run_times": {"this_property": ["Our DFT code, r²SCAN single point with density of states (8 atoms, 7×7×7 k-mesh, 13×13×13 k-mesh for the density of states, spin-polarised): 78 s on 16 vCPUs (Intel Xeon)."]}}